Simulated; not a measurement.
{"material": "amorphous SiO₂/largely crystalline HfO₂ with an oxide layer of 50% Be and 50% Ge", "family": "dipole layers between amorphous silica and largely crystalline hafnia", "design": {"dopant": "Be", "codopant": "Ge", "share": 50}, "added_cations_1e14_per_cm2": {"Be": 3.63, "Ge": 3.63}, "method": "Learned potentials made this structure. NEP89 quenched the two films, and PET-MAD relaxed them, and then, with every mass set to 25 u, melted the middle of the stack at 5000 K, held it at 3200 K for 4.5 ps, cooled it to 1400 K in 9 ps and then to 100 K, and relaxed it. r²SCAN at 500 eV (PAW, Γ point, dipole correction) then relaxed it for up to 12 steps, towards 0.12 eV/Å. Atoms tagged 0 stayed where the potentials put them, and those tagged 2 moved as one body. The undoped stacks' and crystalline oxides' values were calculated beforehand in the DFT code, with the same PAW files. A threshold shift is the vacuum step of a blank, which is the same stack with a layer of HfO₂, less this stack's.", "check_against_measurements": "This method missed its check: for six elements, differences between mean shifts were 0.32 V off, where 0.25 was allowed and predicting no change gives 0.44. That supports a large change's direction, and not its size. The other quantities are unchecked. No measured shift was compared for Be. No measured shift was compared for Ge.", "limits": "There is no silicon channel, gate metal or fixed charge, and the layer was put at the interface by hand. The potentials have no explicit long-range electrostatics. PET-MAD's energies favour large dipoles more than r²SCAN's do, so it probably exaggerates differences between layers. The slab's free faces can set its gap. The melt's height is fixed by an assumed volume for each oxide, which the added thickness mostly repeats.", "note": "This is one small glass. Its step scatters from glass to glass by 0.6 to 1.2 V, depending on the layer, so only the mean of many is a prediction. A state's shares are as the DFT code divides it among the atoms, and another division would give other shares.", "zero_of_the_shifts": "The blank only adds HfO₂ to HfO₂, which should shift nothing, yet its vacuum step lies 0.26 ± 0.05 V from that of the stack with no layer, for an unknown cause. So the zero of these shifts is unsure by about that much, and those from the blank were mostly more negative than the measured ones.", "threshold_shift_of_all_cells_V": {"mean": 0.158, "standard_error": 0.072, "cells": 126, "mean_from_the_stack_with_no_layer": 0.423}, "r2SCAN": {"vacuum_step_hafnia_less_silica_eV": -1.424, "slab_gap_eV": 4.424, "highest_filled_state_shares": {"O": 0.95, "Si": 0.0, "Hf": 0.05, "Be": 0.0, "Ge": 0.0}, "lowest_empty_state_shares": {"O": 0.56, "Si": 0.04, "Hf": 0.29, "Be": 0.03, "Ge": 0.09}, "threshold_shift_V": 0.195, "largest_force_left_eV_per_angstrom": 0.11, "dopants": {"Be": {"effective_coordination_number": 3.34, "oxygen_bond_angstrom": 1.604, "share_of_its_oxygens_on_Si": 0.08, "share_of_its_oxygens_on_Hf": 0.85}, "Ge": {"effective_coordination_number": 3.96, "oxygen_bond_angstrom": 1.749, "share_of_its_oxygens_on_Si": 0.53, "share_of_its_oxygens_on_Hf": 0.33}}, "Si_O_Si_bridges": 42, "oxygens_on_one_Si": 12, "O_O_bonds": 0}, "structure_from_the_learned_potentials": {"cell_angstrom": [10.5, 10.5, 28.0], "elements": "O Si O O Si Si O O O O O Si O Si O Si O O Si O O O O Si Si O Si O Si O Si O O O Si Si O O Si O O O Si O Si O Si Si Si O O O Si Si O O O Si O O O O O O O Si O O O O O O O O O Hf Hf O O O O O O O O Hf O O O O O O O Hf O O O O O O Hf Hf O O O O Hf O Hf Hf O O O Hf Hf O O O O Hf O O O Hf O Hf O O O Hf Hf Hf O Hf O Hf O Hf Hf Hf Hf O O Hf Be O Be O O O Ge O O O Be O O O O Ge Ge O Be Ge", "tags": "10000011001001100010110110111100101010111001000100110000111000100000101021221112222212211222121221111221111112211112122111212222222222111122111111111111111111111111", "positions_angstrom": [[8.448, 9.244, 9.462], [5.124, 1.172, 6.059], [5.323, 3.706, 8.397], [8.865, 1.651, 5.762], [7.66, 2.62, 6.281], [10.136, 1.412, 6.732], [6.522, 10.289, 14.145], [3.97, 0.458, 9.941], [8.237, 4.099, 6.028], [4.528, 6.225, 8.403], [9.68, 4.466, 10.002], [8.641, 9.618, 7.889], [7.549, 8.554, 5.037], [4.825, 1.314, 10.944], [3.927, 2.598, 11.274], [0.167, 6.698, 8.423], [8.772, 8.165, 7.187], [3.753, 8.69, 8.864], [2.915, 10.004, 9.254], [9.89, 0.076, 7.61], [8.69, 0.916, 12.928], [5.232, 0.368, 12.167], [0.75, 8.021, 7.627], [9.459, 5.923, 10.75], [1.678, 10.02, 12.044], [2.434, 0.303, 7.922], [7.5, 8.26, 10.367], [8.056, 6.742, 10.64], [2.604, 3.461, 10.79], [3.256, 4.53, 9.784], [5.025, 7.752, 8.447], [9.002, 6.321, 5.218], [6.158, 1.772, 10.116], [10.246, 2.674, 7.76], [9.864, 0.125, 13.755], [6.013, 2.256, 8.594], [0.176, 9.795, 12.621], [3.163, 4.462, 6.999], [10.304, 3.02, 9.431], [2.02, 3.946, 12.2], [7.221, 9.072, 11.75], [3.552, 1.296, 5.678], [1.809, 5.321, 6.697], [2.562, 8.945, 12.868], [9.44, 5.14, 6.247], [1.423, 5.681, 8.25], [2.34, 0.419, 6.313], [9.698, 4.736, 13.57], [8.935, 7.883, 5.578], [7.305, 10.165, 7.164], [1.789, 9.755, 10.428], [0.429, 5.016, 14.628], [4.047, 4.688, 8.391], [1.264, 8.144, 6.078], [5.156, 1.198, 7.697], [0.493, 4.634, 5.977], [6.125, 8.026, 9.576], [6.061, 9.604, 12.757], [9.368, 2.001, 10.352], [9.471, 5.82, 7.724], [0.996, 1.225, 5.907], [10.416, 8.448, 5.174], [0.226, 1.193, 14.652], [2.024, 6.709, 5.831], [6.22, 2.295, 5.569], [6.49, 9.203, 6.116], [7.465, 2.416, 7.885], [5.609, 8.139, 6.971], [10.459, 6.959, 9.988], [2.268, 9.375, 5.79], [1.353, 2.824, 9.901], [5.518, 10.246, 5.381], [4.461, 5.029, 22.913], [0.052, 3.1, 16.985], [6.946, 10.278, 21.145], [8.421, 3.278, 22.532], [7.321, 7.382, 17.529], [0.44, 8.844, 19.395], [7.692, 3.612, 17.973], [1.696, 3.275, 21.146], [4.464, 8.527, 22.91], [6.943, 3.279, 21.15], [9.668, 3.286, 20.945], [4.464, 1.528, 22.91], [7.327, 3.277, 12.164], [5.831, 5.029, 21.44], [4.421, 10.28, 20.953], [2.013, 1.076, 12.421], [5.278, 3.413, 17.314], [1.696, 6.775, 21.149], [2.021, 1.523, 22.96], [9.716, 1.53, 22.898], [7.954, 0.424, 16.846], [0.582, 5.025, 21.432], [5.624, 8.335, 18.665], [7.275, 8.529, 22.961], [2.021, 5.022, 22.962], [8.217, 1.353, 19.145], [0.225, 6.91, 18.255], [5.462, 1.709, 19.327], [1.665, 2.548, 13.663], [0.586, 8.524, 21.429], [4.417, 6.78, 20.954], [3.168, 7.837, 18.048], [5.896, 6.005, 17.395], [10.065, 3.234, 12.946], [6.71, 1.79, 17.824], [2.572, 10.206, 17.422], [4.402, 9.402, 17.19], [0.586, 1.524, 21.429], [7.276, 1.527, 22.96], [5.194, 0.731, 16.706], [2.874, 2.412, 17.545], [9.44, 10.265, 18.808], [3.996, 3.318, 18.934], [2.021, 8.526, 22.96], [1.237, 6.879, 16.042], [6.945, 6.778, 21.15], [1.698, 10.275, 21.144], [10.496, 5.386, 17.029], [5.634, 4.81, 19.403], [0.081, 10.069, 17.114], [9.714, 5.03, 22.906], [9.532, 3.031, 18.802], [9.716, 8.526, 22.901], [8.422, 6.776, 22.533], [4.416, 3.283, 20.955], [9.669, 6.779, 20.944], [7.274, 5.028, 22.963], [3.166, 3.274, 22.539], [8.422, 10.276, 22.53], [5.833, 1.527, 21.438], [9.672, 10.278, 20.944], [3.168, 10.274, 22.536], [8.528, 8.353, 18.844], [4.275, 2.432, 15.777], [0.336, 1.41, 19.091], [4.434, 6.508, 18.841], [3.168, 6.774, 22.539], [5.834, 8.528, 21.438], [1.271, 1.302, 16.822], [3.097, 5.061, 18.716], [0.021, 4.706, 19.065], [1.337, 8.411, 17.492], [1.606, 6.149, 14.754], [3.005, 6.375, 13.985], [3.933, 5.007, 13.867], [9.774, 5.774, 12.331], [5.4, 5.09, 13.461], [9.118, 9.533, 14.703], [8.789, 2.344, 11.969], [6.035, 2.731, 14.786], [8.706, 6.108, 16.854], [8.236, 4.68, 14.272], [9.817, 7.497, 19.351], [3.264, 3.762, 14.556], [2.582, 1.453, 15.21], [3.853, 8.642, 15.472], [6.718, 8.603, 16.156], [3.664, 8.049, 13.857], [7.593, 9.943, 15.447], [5.171, 8.262, 13.021], [6.349, 4.541, 17.936], [6.675, 3.957, 13.706]]}, "structure_after_r2SCAN": {"cell_angstrom": [10.5, 10.5, 28.0], "elements": "O Si O O Si Si O O O O O Si O Si O Si O O Si O O O O Si Si O Si O Si O Si O O O Si Si O O Si O O O Si O Si O Si Si Si O O O Si Si O O O Si O O O O O O O Si O O O O O O O O O Hf Hf O O O O O O O O Hf O O O O O O O Hf O O O O O O Hf Hf O O O O Hf O Hf Hf O O O Hf Hf O O O O Hf O O O Hf O Hf O O O Hf Hf Hf O Hf O Hf O Hf Hf Hf Hf O O Hf Be O Be O O O Ge O O O Be O O O O Ge Ge O Be Ge", "tags": "10000011001001100010110110111100101010111001000100110000111000100000101021221112222212211222121221111221111112211112122111212222222222111122111111111111111111111111", "positions_angstrom": [[8.467, 9.218, 9.454], [5.124, 1.172, 6.059], [5.323, 3.706, 8.397], [8.865, 1.651, 5.762], [7.66, 2.62, 6.281], [10.136, 1.412, 6.732], [6.463, 10.1, 14.088], [3.894, 0.475, 9.952], [8.237, 4.099, 6.028], [4.528, 6.225, 8.403], [9.683, 4.412, 9.976], [8.641, 9.618, 7.889], [7.549, 8.554, 5.037], [4.809, 1.287, 10.93], [3.946, 2.589, 11.289], [0.167, 6.698, 8.423], [8.772, 8.165, 7.187], [3.753, 8.69, 8.864], [2.899, 9.987, 9.233], [9.89, 0.076, 7.61], [8.603, 0.81, 12.83], [5.236, 0.316, 12.122], [0.75, 8.021, 7.627], [9.46, 5.866, 10.719], [1.635, 9.926, 11.941], [2.434, 0.303, 7.922], [7.521, 8.212, 10.333], [8.064, 6.688, 10.585], [2.607, 3.418, 10.768], [3.25, 4.505, 9.775], [5.025, 7.752, 8.447], [9.002, 6.321, 5.218], [6.144, 1.719, 10.094], [10.246, 2.674, 7.76], [9.808, -0.002, 13.591], [6.013, 2.256, 8.594], [0.106, 9.723, 12.42], [3.163, 4.462, 6.999], [10.32, 2.977, 9.415], [2.004, 3.883, 12.172], [7.245, 9.003, 11.72], [3.552, 1.296, 5.678], [1.809, 5.321, 6.697], [2.46, 8.833, 12.812], [9.44, 5.14, 6.247], [1.423, 5.681, 8.25], [2.34, 0.419, 6.313], [9.693, 4.57, 13.462], [8.935, 7.883, 5.578], [7.305, 10.165, 7.164], [1.752, 9.651, 10.338], [0.473, 4.772, 14.481], [4.047, 4.688, 8.391], [1.264, 8.144, 6.078], [5.156, 1.198, 7.697], [0.493, 4.634, 5.977], [6.133, 8.013, 9.562], [6.025, 9.502, 12.656], [9.378, 1.91, 10.257], [9.471, 5.82, 7.724], [0.996, 1.225, 5.907], [10.416, 8.448, 5.174], [0.195, 1.032, 14.493], [2.024, 6.709, 5.831], [6.22, 2.295, 5.569], [6.49, 9.203, 6.116], [7.465, 2.416, 7.885], [5.609, 8.139, 6.971], [10.472, 6.918, 9.994], [2.268, 9.375, 5.79], [1.369, 2.774, 9.874], [5.518, 10.246, 5.381], [4.546, 4.751, 22.662], [0.153, 2.864, 16.773], [7.03, 10.0, 20.894], [8.505, 3.001, 22.281], [7.403, 7.069, 17.307], [0.511, 8.586, 19.151], [7.77, 3.352, 17.738], [1.78, 2.997, 20.895], [4.548, 8.249, 22.658], [7.027, 3.002, 20.898], [9.753, 3.009, 20.694], [4.548, 1.25, 22.659], [7.335, 3.212, 12.005], [5.915, 4.751, 21.189], [4.506, 10.002, 20.702], [1.99, 0.98, 12.299], [5.36, 3.141, 17.086], [1.78, 6.497, 20.898], [2.106, 1.245, 22.709], [9.8, 1.253, 22.647], [7.983, 0.039, 16.726], [0.667, 4.748, 21.18], [5.729, 8.051, 18.451], [7.36, 8.252, 22.71], [2.105, 4.745, 22.71], [8.306, 1.102, 18.926], [0.386, 6.632, 18.061], [5.542, 1.433, 19.089], [1.637, 2.424, 13.579], [0.67, 8.246, 21.178], [4.502, 6.503, 20.703], [3.258, 7.579, 17.822], [5.968, 5.714, 17.143], [10.051, 3.095, 12.792], [6.791, 1.522, 17.609], [2.653, 9.961, 17.256], [4.465, 9.157, 17.01], [0.67, 1.247, 21.177], [7.361, 1.25, 22.708], [5.268, 0.469, 16.497], [2.959, 2.141, 17.345], [9.486, 9.983, 18.558], [4.083, 3.062, 18.701], [2.106, 8.249, 22.709], [1.314, 6.667, 15.817], [7.029, 6.5, 20.899], [1.783, 9.998, 20.892], [10.627, 5.129, 16.839], [5.719, 4.54, 19.159], [0.152, 9.798, 16.871], [9.799, 4.753, 22.654], [9.606, 2.776, 18.571], [9.8, 8.249, 22.65], [8.506, 6.499, 22.282], [4.5, 3.006, 20.704], [9.753, 6.502, 20.693], [7.358, 4.75, 22.712], [3.251, 2.996, 22.288], [8.507, 9.999, 22.279], [5.918, 1.25, 21.187], [9.756, 10.001, 20.693], [3.253, 9.997, 22.285], [8.627, 8.057, 18.596], [4.321, 2.171, 15.572], [0.41, 1.136, 18.827], [4.516, 6.238, 18.592], [3.252, 6.496, 22.288], [5.918, 8.251, 21.187], [1.337, 1.042, 16.667], [3.184, 4.797, 18.437], [0.108, 4.436, 18.87], [1.421, 8.163, 17.27], [1.643, 5.929, 14.536], [3.014, 6.198, 13.764], [3.932, 4.826, 13.717], [9.764, 5.689, 12.298], [5.4, 4.938, 13.33], [9.114, 9.326, 14.477], [8.756, 2.222, 11.856], [6.057, 2.521, 14.564], [8.834, 5.831, 16.674], [8.24, 4.494, 14.17], [9.922, 7.229, 19.103], [3.287, 3.59, 14.46], [2.598, 1.231, 15.017], [3.889, 8.434, 15.287], [6.795, 8.222, 15.887], [3.634, 7.884, 13.668], [7.608, 9.634, 15.277], [5.096, 8.166, 12.774], [6.416, 4.259, 17.688], [6.678, 3.814, 13.568]]}, "run_times": ["melt and quench of 2 cells with the learned potential PET-MAD, 64 runs (164 atoms): 3,076 to 6,267 s each on 4 vCPUs (AMD EPYC).", "r²SCAN relaxation, 128 runs (164 atoms): 103 to 547 s each on 16 vCPUs (AMD EPYC, Intel Xeon).", "HSE06 single point, 4 runs (164 atoms): 415 to 1,285 s each on 16 vCPUs (AMD EPYC, Intel Xeon)."]}